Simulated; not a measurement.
{"formula": "Cs2TlTiOF5", "space_group": "I4mm", "property": "electric field gradients and quadrupole couplings", "method": {"name": "r²SCAN", "program": "dft", "known_error": "In our tests on 74 crystals, 83 quadrupole couplings of various elements lay typically 10% from the measured ones, and within 25% four times in five, though small ones can be far off."}, "notes": ["The gradients are for atoms at rest. Vzz is the tensor's principal value of largest size. A coupling is the size of eQVzz/h, for the isotope's tabulated quadrupole moment Q (Stone, IAEA, INDC(NDS)-0833, 2021). A site's number counts its element's sites in the structure's order.", "Spin–orbit coupling is left out, which can move the gradients at and beside Tl. In our tests it moved some heavy elements' by next to nothing, and Bi's in Bi₂Se₃ by over half.", "We haven't compared a gradient at Tl with measurement, so the known error doesn't cover it.", "The remaining notes are on the crystal's structure and ground state.", "In a wide-gap oxide of Ti, V, Nb, Ta, Mo or W, the gap in r²SCAN is typically 0 to 15% below the measured edge of absorption, by our tests."], "structure": {"cell": {"a": 6.54, "c": 9.185}, "sites": [["Cs", "4b", 0, 0.5, 0], ["Tl", "2a", 0, 0, 0.2447], ["Ti", "2a", 0, 0, 0.7647], ["O", "2a", 0, 0, 0.9504], ["F", "2a", 0, 0, 0.5365], ["F", "8c", 0.2083, 0.2083, 0.741]], "relaxed_in": "r²SCAN", "starting_structure": "a calculated one from the Open Quantum Materials Database"}, "values": {"sites": {"Cs": {"Vzz_1e21_V_per_m2": 2.97, "asymmetry": 0.01, "isotope": "133Cs", "quadrupole_coupling_size_MHz": 0.246, "highest_NQR_line_MHz": 0.053}, "Tl": {"Vzz_1e21_V_per_m2": -10.1, "asymmetry": 0.0}, "Ti": {"Vzz_1e21_V_per_m2": -7.0, "asymmetry": 0.0, "Vzz_axis": "along c (towards a neighbouring O)", "isotope": "49Ti", "quadrupole_coupling_size_MHz": 41.8, "highest_NQR_line_MHz": 8.96}, "O": {"Vzz_1e21_V_per_m2": -1.67, "asymmetry": 0.0, "isotope": "17O", "quadrupole_coupling_size_MHz": 1.04, "highest_NQR_line_MHz": 0.311}, "F1": {"Vzz_1e21_V_per_m2": 3.52, "asymmetry": 0.0}, "F2": {"Vzz_1e21_V_per_m2": 5.24, "asymmetry": 0.49}}}, "ground_state": {"method": "r²SCAN", "program": "dft", "energy_above_hull_meV_per_atom": 0, "magnetic_order": "none"}, "run_times": {"this_property": ["r²SCAN single point with electric field gradients (10 atoms, 192 k-points): 12 s on 4 vCPUs (Intel Xeon)."]}}